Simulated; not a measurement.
{"property": "adsorption energy", "adsorbate": "Ru(dmbd)(CO)3", "adsorbate_name": "tricarbonyl(2,3-dimethylbutadiene)ruthenium", "adsorbate_formula": "C9H10O3Ru", "surface": "Ru(0001), with a full layer of H in fcc hollows", "series": ["Adsorption of compounds of Ru on Ru(0001), with a full layer of H in fcc hollows, changing the ligands", "Adsorption of Ru(dmbd)(CO)3 on Ru(0001), changing how the surface is ended"], "definition": "The energy of the slab with one adsorbate, less those of the relaxed clean slab and the free adsorbate, so that a negative one means binding. It has no zero-point, thermal or spin–orbit term.", "method": "Plane-wave PAW DFT, with a dipole correction and Gaussian smearing of 0.2 eV, extrapolated to none. r²SCAN+rVV10 relaxed the slabs at a cutoff of 570 eV with a shifted 2×2 mesh, and their energies are single points with a shifted 3×3 mesh. rev-vdW-DF2 and vdW-DF2 each relaxed the lowest structure and its references again, with no search of its own (so a looser form may be lower in it) and with the slab scaled to its own lattice, at 510 eV (570 for vdW-DF2). The free adsorbate is in a box, at Γ with 0.01 eV of smearing, relaxed from a conformer that the learned potential OrbMol chose. The DFT code's cutoffs are the middle of a smooth edge, and its single points have its search for lower electronic states. The slab's runs have no spin, and that with the adsorbate was tested for a magnetic state.", "slab": "The slab was cut from the bulk crystal, with 4 atomic layers. The lowest 2 are held at the bulk's places. Its cell has 64 Ru and 16 H, and one adsorbate on one side, which is 0.99 per nm².", "search": "The learned potential PET-MAD with D3 and another learned potential proposed poses from 240 starts and 48 further moves. DFT took a few steps in 14 trials, and went on to relax 5. The search was for the whole molecule, and didn't look for its reactions, whose products may lie much lower. A further search with PET-MAD, from 80 more starts, let the molecule's ligands slip on its metal, and DFT's trials include its best whole poses. Starts were put in contact, so a barrier may lie between the gas and a structure here.", "known_errors": "This sort of face wasn't checked against measurements. On others r²SCAN+rVV10 mostly bound small adsorbates too strongly, with mean errors of 23% for atoms, radicals and CO on bare metals, 31% for other molecules there and 41% on bare conducting compounds. Against the RPA on its own structures, on Cu, Ru, Mo and TiN, r²SCAN+rVV10 bound molecules more strongly by 0.42 eV on average (44%, in 38 cases), and atoms and radicals by 0.45 eV (12%, in 17). rev-vdW-DF2 did so by 21% and 13%. In 70 random cases, two searches that were at least as thorough as this one differed by over 0.05 eV in five (by up to 1.2 eV, or about 50%), and in a sixth only one of them found a minimum with the molecule whole. So a lower structure is missed in a few per cent or more. In 25 cases, 1.3 to 2 times the area moved the energy by 0.02 eV on average (1%), and 0.19 at most. On ten metallic faces two more held layers moved CO's and O's energies by 0.06 eV on average (2%), and by 0.13 at most.", "adsorption_energy_eV": {"r²SCAN+rVV10": -0.69, "rev-vdW-DF2": -0.56, "vdW-DF2": -0.53}, "agreement": "The 3 functionals agree on the sign. They span 0.16 eV, or 23% of r²SCAN+rVV10's value.", "log10_of_the_desorption_rate_per_s": {"about": "Only an estimate, which takes the binding energy for the barrier. Its prefactor of 1e16 per second is assumed, and could be off by two or three powers of ten. Each 0.1 eV of error in the energy is about another, and r²SCAN+rVV10 mostly binds too strongly, so the true rate is probably higher, and may lie outside the range. A reaction may come first.", "150 °C": {"r²SCAN+rVV10": 8, "range_over_the_functionals": [8, 10]}, "300 °C": {"r²SCAN+rVV10": 10, "range_over_the_functionals": [10, 11]}}, "in_r²SCAN+rVV10": {"geometry": {"about": "A bond here is a distance within 0.4 Å of the sum of two covalent radii, or 0.3 Å with H.", "binding": "No atom of it is within bonding distance of the surface, and it has no ordinary hydrogen bond.", "pair_that_comes_nearest_to_a_bond_ang": {"adsorbate H to surface Ru": 3.08}, "height_of_its_lowest_C_over_the_outermost_Ru_ang": 3.73, "largest_move_in_the_slab_but_for_H_ang": {"Ru": 0.0}, "shortest_distance_to_its_periodic_images_ang": 4.48}, "parts_of_the_energy_eV": {"straining_the_slab": 0.0, "straining_the_adsorbate": 0.01, "between_its_periodic_images_without_the_slab": -0.01, "joining_the_two_in_those_shapes": -0.69}, "rVV10's_term_within_the_whole_eV": -0.57, "bader_charges_e": {"net_on_the_adsorbate's_atoms": 0.0}, "dipole_of_the_free_adsorbate_debye": 3.46, "work_function_clean_and_covered_eV": [5.08, 5.56], "d_band_centre_of_the_clean_site_from_the_fermi_level_eV": {"Ru": -1.82}, "other_relaxed_structures": [{"binding": "1 of its C is bonded to 1 Ru of the surface; its Ru is bonded to 1 H of the surface.", "closest_bonds": ["adsorbate C (which had bonds to 1 O and 1 Ru) to surface Ru (which had 3 H among its neighbours), 1.95 Å", "adsorbate Ru (which had bonds to 7 C) to surface H (which had bonds to 3 Ru), 2.06 Å"], "energy_from_the_same_zero_eV": 0.03}], "structure": {"about": "In Å, from the slab's nearest atom, with z along the outward normal.", "cell_ang": [[10.788, 0.0, 0.0], [-5.394, 9.343, 0.0], [0.0, 0.0, 28.0]], "adsorbate": ["Ru 1.07 2.28 4.48", "C 1.02 3.67 2.77", "C 2.35 3.15 2.89", "C 3.53 4.06 3.10", "C 2.48 1.72 2.86", "C 3.79 1.02 3.03", "C 1.26 0.98 2.70", "H 0.90 4.74 2.93", "H 0.34 3.26 2.03", "H 3.20 5.02 3.49", "H 4.27 3.64 3.78", "H 4.02 4.25 2.14", "H 4.47 1.54 3.71", "H 4.30 0.95 2.06", "H 3.64 0.01 3.39", "H 1.33 -0.10 2.82", "H 0.51 1.30 1.99", "C 1.36 3.67 5.75", "O 1.55 4.53 6.48", "C 1.61 0.90 5.69", "O 1.94 0.05 6.38", "C -0.83 2.12 4.65", "O -1.97 2.02 4.67"], "nearest_atoms_of_the_slab": ["H 0.00 0.00 0.00", "H 1.38 2.36 -0.01", "H 4.06 2.35 0.01", "H 0.01 4.70 0.00", "H 5.42 0.01 0.00", "H 2.71 4.68 0.00", "H 5.41 4.68 0.01", "H 2.72 0.01 0.01", "H -1.33 2.34 0.01", "Ru 0.01 3.13 -1.03", "Ru 4.06 0.79 -1.03", "Ru 1.37 0.79 -1.03", "Ru 4.06 5.46 -1.03", "H 6.76 2.35 0.01", "H 4.06 7.02 0.01", "Ru -1.33 0.79 -1.03", "H 1.37 -2.32 0.01", "Ru 2.71 3.13 -1.03", "Ru 5.41 3.13 -1.03", "H 1.37 7.02 0.01", "H 4.06 -2.32 0.01", "H -2.68 4.68 0.01"]}}, "as_the_other_functionals_relaxed_it": {"rev-vdW-DF2": {"lattice_longer_by_percent": 0.5, "distance_from_its_H_to_Ru_ang": 3.07}, "vdW-DF2": {"lattice_longer_by_percent": 3.6, "distance_from_its_H_to_Ru_ang": 3.24}}, "orbital_levels_from_the_vacuum_eV": {"about": "An empty level within 1.2 eV of the vacuum is left out.", "r²SCAN+rVV10": {"free_adsorbate": {"highest_filled": -5.77, "lowest_empty": -1.55}}}, "runs_below": "They are those on the slab with its adsorbate, and any that ran out of memory. The references' had like inputs, and are left out with their warnings. The first steps were stopped after six on purpose, which the DFT code can call a failure.", "run_times": ["relaxations with a learned potential, and not DFT (103 atoms): 39 s on one shared H100.", "search for poses with the learned potential PET-MAD-S 1.6.0 and D3, 2 runs (103 atoms): 1,406 to 1,767 s each on 16 vCPUs (AMD EPYC).", "r²SCAN+rVV10 first steps from several poses in the DFT code, 4 runs (103 atoms): 565 to 1,736 s each on 8 vCPUs (AMD EPYC, Intel Xeon).", "r²SCAN+rVV10 relaxation, 7 runs (103 atoms): 125 to 1,107 s each on 8 vCPUs (AMD EPYC, Intel Xeon).", "r²SCAN+rVV10 single point (103 atoms): 1,256 s on 16 vCPUs (AMD EPYC).", "r²SCAN+rVV10 single point, 4 runs (103 atoms): 429 to 525 s each on 8 vCPUs (AMD EPYC).", "rev-vdW-DF2 relaxation (103 atoms): 762 s on 8 vCPUs (AMD EPYC).", "rev-vdW-DF2 single point (103 atoms): 148 s on 8 vCPUs (AMD EPYC).", "vdW-DF2 relaxation (103 atoms): 642 s on 8 vCPUs (AMD EPYC).", "vdW-DF2 single point (103 atoms): 157 s on 8 vCPUs (AMD EPYC)."]}